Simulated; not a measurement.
{"formula": "SrLuCuS3", "space_group": "Cmcm", "property": "point defect", "of": {"defect": "Sr vacancy"}, "method": {"name": "HSE06 supercell at one k-point, with the atoms held where r²SCAN left them after a search in PBEsol, and corrected for its size", "program": "VASP 6.6.1, with our DFT code for the band gap and the permittivities, and pydefect 0.10.1 for the correction", "known_error": "This sort of defect wasn't checked systematically, but donors' levels deeper than 0.1 eV were 0.3 eV from measured ones on average, and anion vacancies' 0.5 eV; it binds localised holes less deeply than our study in r²SCAN, by up to 2 eV in the widest gaps."}, "notes": ["Charges from +2 to −2 were calculated, in a supercell of 60 atoms whose images lie 10.0 Å apart. There, at one mean-value k-point, away from Γ, VASP relaxed 27 defect structures with PBEsol, and then, with r²SCAN, the best at each charge that the defect held. A relaxation stops, often at its first step in the second functional, once it is predicted to gain under 4 meV more in the first or 8 meV in the second, and that gain is counted. One that runs out of steps may have up to 50 meV left. The size correction (after Kumagai and Oba) uses a static permittivity of 11.7 to 17.7 by axis.", "At a charge of 0 or above, the vacancy's holes can bond the anions around it in many ways. So further starting structures brought those anions together, or moved one towards the empty site. The most promising new structures, if any, were also relaxed in r²SCAN, and count where it finds them clearly lower. A still lower one isn't ruled out.", "The remaining notes are on the crystal's structure and ground state.", "r²SCAN puts Cu's and Ag's filled d levels too high, so such a compound's gap is typically 0.6 to 1.1 eV too narrow, and can close."], "caution": "Some of these results are doubtful; see the notes after them.", "values": {"host_band_gap_eV": 2.27, "stable_charges": null, "transition_levels": [{"charges": "0/-1", "above_valence_band_eV": null, "below_conduction_band_eV": null}, {"charges": "-1/-2", "above_valence_band_eV": null, "below_conduction_band_eV": null}]}, "structure": {"cell": {"a": 3.889, "b": 12.977, "c": 10.01}, "sites": [["Sr", "4c", 0, 0.2518, 0.25], ["Lu", "4a", 0, 0, 0], ["Cu", "4c", 0, 0.5283, 0.25], ["S", "4c", 0, 0.9256, 0.25], ["S", "8f", 0, 0.3653, 0.5648]], "relaxed_in": "r²SCAN", "starting_structure": "a measured one from the Crystallography Open Database"}, "ground_state": {"method": "r²SCAN", "program": "our DFT code", "energy_above_hull_meV_per_atom": 0, "magnetic_order": "none"}, "notes_on_the_results": {"notes": ["VASP then ran HSE06 on two of the defect's structures and on the perfect cell, with the atoms held. Those are the states that were stable in r²SCAN or might become so, and the hybrid hasn't tested any other charge. The valence-band top is the perfect cell's highest level, moved by r²SCAN's step from its k-point to the true top, and the gap of 2.3 eV is HSE06's by our DFT code.", "As the Fermi level rises through the gap, the defect's charge seems to go from 0 to −1, then −2. (0/−1) isn't settled: at a charge of 0, a further hole may well be held like the one before it, but this method can't show by how much. (−1/−2) isn't settled: at a charge of −1, the study in r²SCAN, with self-interaction taken out, traps its hole, and the hybrid binds it less than that study does, and by under 0.6 eV if at all, on a structure from that study. It isn't known whether the defect can turn positive.", "Counting from the valence-band top, the study from r²SCAN's energies, in the same gap, has (0/−1) not settled; (−1/−2) at 0.44 eV. That study's energy at a charge of −1 isn't plain r²SCAN's, whose self-interaction tends to spread a carrier. The trapped hole's energy is taken from its orbital, as calculated in the same structure without that carrier.", "At a charge of −2, its 8 nearest S (at first 2.98 to 3.48 Å away) move about 0.05 Å outwards, and its 3 nearest Cu (at first 3.49 to 3.59 Å away) move by under 0.05 Å on average.", "In HSE06 some of the charge is in a band at a charge of −1, so that state is left out.", "With self-interaction taken out, the study in r²SCAN traps a hole 0.44 eV from the valence-band top, at a charge of −1. Methods can differ by half an eV or more on such a carrier, even on one structure.", "These further numbers aren't settled. A state at a charge of −1 isn't counted, since some of the charge is in a band. If it is counted, then by HSE06's own states, at −1 and −2, (−1/−2) lies 0.27 eV above the valence-band top. The energy of so spread a hole depends on the cell. At its one k-point, the perfect crystal's highest filled level lies 0.17 eV below the valence-band top, and the hole gains up to 0.10 eV by exchange with itself.", "The remaining notes are on the crystal's structure and ground state.", "An estimate puts this formula's other structure higher. It rests on a stored DFT result in our DFT code's r²SCAN+rVV10, shifted by a fit to the scale of our DFT code's r²SCAN. Only the shift depends on a structure that a learned potential relaxed."]}, "run_times": {"this_property": ["Our DFT code, r²SCAN single point (12 atoms, 48 k-points): 11 s on 4 vCPUs (Intel Xeon).", "Our DFT code, HSE06 single point (12 atoms, 48 k-points): 44 s on 16 vCPUs (AMD EPYC).", "Our DFT code, r²SCAN single point with band energies (12 atoms, 96 k-points, bands at 4 k-points): 18 s on 4 vCPUs (Intel Xeon).", "Our DFT code, r²SCAN DFPT Γ-point phonons, permittivity and Born charges with their ground state (12 atoms, 81 k-points, further k-points of its own for the field's response): 51 s on 16 vCPUs (AMD EPYC).", "pydefect, finite-size charge corrections, 23 runs: 2 to 5 s each on 4 vCPUs, summing to 64 s.", "Its runs, timed or not, include those on the perfect crystal, and the semilocal search for the defect's structures."]}}